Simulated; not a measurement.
{"formula": "K2AgSb3O9", "space_group": "Pn-3", "property": "point defect", "of": {"defect": "Ba on K's site"}, "method": {"name": "HSE06 supercell at one k-point, with the atoms held where r²SCAN left them after a search in PBEsol, and corrected for its size", "program": "VASP 6.6.1, with our DFT code for the band gap and the permittivities, and pydefect 0.10.1 for the correction"}, "notes": ["Charges from +1 to −1 were calculated, in a supercell of 60 atoms whose images lie 9.5 Å apart. There, at one mean-value k-point, away from Γ, VASP relaxed ten defect structures with PBEsol, and then, with r²SCAN, the best at each charge that the defect held. A relaxation stops, often at its first step in the second functional, once it is predicted to gain under 4 meV more in the first or 8 meV in the second, and that gain is counted. One that runs out of steps may have up to 50 meV left. The size correction (after Kumagai and Oba) uses a static permittivity of 9.4.", "Only the nearest neighbours are listed, so longer bonds may be left out.", "The remaining notes are on the crystal's structure and ground state.", "r²SCAN puts Cu's and Ag's filled d levels too high, so such a compound's gap is typically 0.8 to 1.5 eV too narrow, and can close.", "With spin–orbit coupling a gap in r²SCAN is usually too narrow, so it needn't be nearer the real one than the gap without."], "caution": "Some of these results are doubtful; see the notes after them.", "structure": {"origin_choice": 2, "cell": {"a": 9.528}, "sites": [["K", "8e", 0.3976, 0.3976, 0.3976], ["Ag", "4b", 0, 0, 0], ["Sb", "12g", 0.0912, 0.75, 0.25], ["O", "12f", 0.612, 0.25, 0.25], ["O", "24h", 0.0393, 0.0897, 0.7506]], "relaxed_in": "r²SCAN", "starting_structure": "a guess, made by putting other elements into another crystal's structure, and relaxing or resizing it with learned potentials"}, "values": {"host_band_gap_eV": 2.92, "stable_charges": [1, 0], "transition_levels": [{"charges": "+1/0", "above_valence_band_eV": 2.86, "below_conduction_band_eV": 0.05, "kind": "shallow donor"}]}, "ground_state": {"method": "r²SCAN", "program": "our DFT code", "energy_above_hull_meV_per_atom": 0, "magnetic_order": "none"}, "notes_on_the_results": {"notes": ["VASP then ran HSE06 on two of the defect's structures and on the perfect cell, with the atoms held. Those are the states that were stable in r²SCAN or might become so, and the hybrid hasn't tested any other charge. The valence-band top is the perfect cell's highest level, moved by r²SCAN's step from its k-point to the true top, and the gap of 2.9 eV is HSE06's by our DFT code. These values leave out spin–orbit coupling, which narrows the ground state's gap by 0.10 eV.", "As the Fermi level rises through the gap, the defect's charge goes from +1 to 0. (+1/0) is shallow: no deeper state of its electron was found, and a hydrogen-like model with a calculated band mass of 0.35 free-electron masses binds it by roughly 0.054 eV. No negative state was found to be stable in the gap.", "Counting from the valence-band top, the study from r²SCAN's energies, in the same gap, has (+1/0) shallow, about 0.054 eV from the conduction-band bottom by a hydrogen-like model.", "At a charge of +1, it has 9 O at 2.66 to 3.09 Å, where K had 6 O at 2.68 to 2.85 Å.", "In HSE06 some of the charge is in a band at a charge of 0, so that state is left out.", "At a charge of −1 the extra electrons spread widely from each of the search's usual starting structures that settled in PBEsol, whose conduction band lies too low. So four distorted starting structures were relaxed again at a k-point where that band lies 1.23 eV higher. None gave a settled structure with those electrons localised in the gap. A DX centre isn't ruled out.", "These further numbers aren't settled. A state at a charge of 0 isn't counted, since some of the charge is in a band. If it is counted, then by HSE06's own states, at +1 and 0, (+1/0) lies 0.34 eV inside the conduction band. The energy of so spread an electron depends on the cell. At its one k-point, the perfect crystal's lowest empty level lies 0.64 eV above the conduction-band bottom, and the electron gains up to 0.15 eV by exchange with itself.", "A shallow level's depth isn't the hybrid's own, since the model takes its mass and permittivity from the study in r²SCAN. HSE06 often makes so wide a gap too narrow, by a few tenths of an eV or, in the widest, by over 2 eV, so levels may lie further from one edge or both than is given, and one just inside the true gap may be missed.", "The remaining notes are on the crystal's structure and ground state.", "The ground state's band edges weren't searched for again with spin–orbit coupling, so its gap with that may be too wide."], "on_the_method": {"known_error": "Twenty donors' levels were 0.13 eV from measured ones on average, but the eight deeper than 0.1 eV were 0.3 off and the worst 1.2."}}, "run_times": {"this_property": ["Our DFT code, r²SCAN single point (60 atoms, 3×3×3 k-mesh): 11 s on 16 vCPUs (Intel Xeon).", "Our DFT code, HSE06 single point (60 atoms, 2×2×2 k-mesh): 3.0 min on 32 vCPUs (Intel Xeon).", "Our DFT code, r²SCAN single point with band energies (60 atoms, 3×3×3 k-mesh, bands at 4 k-points): 13 s on 16 vCPUs (Intel Xeon).", "Our DFT code, r²SCAN DFPT Γ-point phonons, permittivity and Born charges with their ground state (60 atoms, 3×3×3 k-mesh, further k-points of its own for the field's response): 6.6 min on 16 vCPUs (Intel Xeon).", "pydefect, finite-size charge corrections, 12 runs: 2 to 3 s each on 4 vCPUs, summing to 25 s.", "Its runs, timed or not, include those on the perfect crystal, and the semilocal search for the defect's structures."]}}